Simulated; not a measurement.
{"formula": "BaCoO3", "space_group": "P6_3/mmc", "property": "orbital make-up of the electronic states", "method": {"name": "r²SCAN+U (U = 2.3 eV on Co), with Löwdin's projections of the states", "program": "our DFT code", "known_error": "In our tests on eleven compounds of Cr to Ni, VASP's U, which acts on other orbitals than our DFT code's, gave the d states 1 to 9 points more of the valence edge, in one made the lowest empty state another band's, and moved the d states' centre up by up to 0.4 eV and the anion's p down by up to 0.6 in the five where those were compared, while another choice of orbitals often changes a share by 10 to 60% of itself."}, "notes": ["Our DFT code projects the states on free atoms' orbitals, made orthogonal by Löwdin's method, and our own script averages over energy, so counts and shares are approximate.", "A shell's centre is the mean energy of the middle 80% of its filled states, over all its element's atoms, and its marks are the means around their 10% and 90% points. Its count includes its share of the bonds, so a formally empty shell has one too.", "What a shell has below the lowest energy that is counted, as in the 2s bands of N, O and F, is left out, so its count can be short.", "Energies are from the valence-band top, and states are counted down to −12 eV, or −17 for Ba 5p. A shell may have gaps between its marks, so its centre is a mean and needn't be a level. Weight in a distant band can pull a mark far out, and the centre too.", "The U lowers the filled states of the shell that it acts on and raises the empty ones, so these figures depend on its size.", "The shares of the highest filled and the lowest empty state are means over any states that are degenerate with them. Those within 0.3 eV can differ, since a flatter band nearby can outweigh that state.", "The rest of the states lies in shells that aren't named, such as most elements' outer s, or in no orbital, as between the atoms. Most metals' empty p shells aren't projected on, so their neighbours' counts and shares take in part of that weight.", "The empty d shell of Ba is projected on for the shares, and not for the counts.", "The d shell of Ba is wide enough to take in part of the neighbours' states, so its weight in the filled states can be too high.", "These states are calculated without spin–orbit coupling, which would split Ba 5p.", "The remaining notes are on the crystal's structure and ground state.", "In our tests on oxides, the gap in r²SCAN with a U missed measured ones by 0.5 eV on average, and was about as often too wide as too narrow.", "r²SCAN+U can choose the wrong magnetic order, or give one to a crystal that really has none."], "caution": "The crystal's structure or ground state is in some doubt; see the notes after the results.", "values": {"filled_shells": {"Ba 5p": {"electrons_per_atom": 5.9, "centre_eV": -10.97, "lower_mark_eV": -11.2, "upper_mark_eV": -10.0}, "Co 3d": {"electrons_per_atom": 6.9, "centre_eV": -3.8, "lower_mark_eV": -6.0, "upper_mark_eV": -1.1}, "O 2p": {"electrons_per_atom": 5.0, "centre_eV": -2.66, "lower_mark_eV": -5.2, "upper_mark_eV": -0.8}}, "shares_within_0.3_eV_of_the_valence_band_top_percent": {"O 2p": 61, "Co 3d": 34, "Ba 5d": 2, "the rest": 3}, "shares_within_0.3_eV_of_the_conduction_band_bottom_percent": {"Co 3d": 80, "O 2p": 18, "Ba 5d": 2, "the rest": 1}, "shares_of_the_highest_filled_state_percent": {"O 2p": 64, "Co 3d": 32, "Ba 5d": 1, "the rest": 4}, "shares_of_the_lowest_empty_state_percent": {"Co 3d": 81, "O 2p": 16, "Ba 5d": 2, "the rest": 1}, "other_spins_edge_below_the_valence_band_top_eV": 0.29, "other_spins_edge_above_the_conduction_band_bottom_eV": 0.27, "top_and_bottom_have_opposite_spins": false}, "structure": {"cell": {"a": 5.668, "c": 4.76}, "sites": [["Ba", "2c", "1/3", "2/3", 0.25], ["Co", "2a", 0, 0, 0], ["O", "6h", 0.8523, 0.7046, 0.25]], "relaxed_in": "r²SCAN+U (U = 2.3 eV on Co)", "starting_structure": "a calculated one from the Materials Project"}, "ground_state": {"method": "r²SCAN+U", "program": "our DFT code", "energy_above_hull_meV_per_atom": 0, "magnetic_order": "ferromagnetic", "kind_of_order_is_decided_in_this_method": false}, "notes_on_the_results": {"notes": ["The highest energy at which Ba 5p holds most of the states is −10.60 eV, and the next band begins 3.30 eV above that.", "The remaining notes are on the crystal's structure and ground state.", "The magnetic order is undecided, since the lowest states are too close to rank with confidence.", "The gap depends on the order: in r²SCAN+U and on the same k-points, another state, with opposed spins and no net moment, has a gap that is 0.05 eV wider.", "The electrons with a U may settle in several states, and this is the lowest that a search found in this cell."]}, "run_times": {"this_property": ["Our DFT code, r²SCAN+U single point with density of states, 2 runs (10 atoms, 150 k-points, 1,452-point k-mesh for the density of states, spin-polarised): 17 to 41 s each on 16 vCPUs (AMD EPYC).", "Of these, the runs added for the analysis of the shells used 11 vCPU-minutes.", "Of these, the runs added for the analysis of the band edges used 4.5 vCPU-minutes."]}}